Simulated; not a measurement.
{"formula": "YV4Fe8", "space_group": "I4/mmm", "property": "magnetocrystalline anisotropy and orbital moments", "method": {"name": "r²SCAN with spin–orbit coupling, in the projected form, by second variation, summed by tetrahedra, without the spins' canting", "program": "dft", "known_error": "On 20 ferromagnetic metals in our tests, given their measured structures and orders, it had the measured easy direction for 16 and the anisotropy constant within a factor of two for 10, but another order can reverse its sign. r²SCAN has no unique form for spins that can tilt. On 60 random magnets with small cells, in the DFT code but with smearing, older PAW data and coarser k-meshes, the spin–orbit part in its multicollinear form, which we trust less, differed from the projected form's by a median of 21%, and had the other sign for 6."}, "notes": ["In the calculated order, spins are parallel out to 2.47 Å, and opposed in all of the Fe2–V pairs at 2.63 Å and in all of the Fe1–V pairs at 2.63 Å. An element's sites are numbered as they come in the structure. The real crystal's pattern can be another.", "The anisotropy field is 2K/M, the magnetic hardness is √(K/μ₀M²), and the bound on the energy product is for a coercivity as large as that field.", "The anisotropy is for 0 K, and includes the dipolar energy. We haven't tested the orbital moments against measurements.", "The remaining notes are on the crystal's structure and ground state.", "r²SCAN puts the magnetic metals Cr, Fe and Co too low in energy beside many of their compounds, so one that has been made can seem unstable, most of all where that element is among its competing phases.", "r²SCAN can give a metal moments that are too large, or that the real one lacks, and can choose the wrong order."], "values": {"anisotropy_constant_MJ_per_m3": 0.24, "anisotropy_energy_meV_per_magnetic_atom": 0.022, "easy_axis": "c", "direction_is_clear_of_the_k_point_error": true, "anisotropy_field_T": 0.83, "magnetic_hardness_parameter": 0.75, "bound_on_the_energy_product_kJ_per_m3": 106, "spin_magnetisation_T": 0.73, "orbital_moments_μB": {"spins along c": {"Y": -0.009, "V": -0.029, "Fe1": 0.042, "Fe2": 0.057}, "spins along a": {"Y": -0.004, "V": -0.028, "Fe1": 0.045, "Fe2": 0.05}}}, "structure": {"cell": {"a": 8.616, "c": 4.747}, "sites": [["Y", "2a", 0, 0, 0], ["V", "8i", 0.3583, 0, 0], ["Fe", "8f", 0.25, 0.25, 0.25], ["Fe", "8j", 0.2727, 0.5, 0]], "relaxed_in": "r²SCAN", "starting_structure": "a guess, made by putting other elements into another crystal's structure, and relaxing or resizing it with learned potentials"}, "ground_state": {"method": "r²SCAN", "program": "dft", "energy_above_hull_meV_per_atom": 79, "magnetic_order": "ferrimagnetic"}, "notes_on_the_results": {"notes": ["Spin–orbit coupling is added to the collinear state by second variation. In r²SCAN the spin moments within atomic spheres are Y −0.32, V −1.38, Fe1 2.33, Fe2 2.58 μB. The magnetic atoms are taken to be those of V, Fe1 and Fe2.", "The easy axis is c. Spins at right angles to it, along a, cost 0.0222 meV per magnetic atom more, so K = 0.242 MJ/m³, to within about 0.017 from the k-points and how they are summed.", "In meV per magnetic atom, the energy along a less that along c is made of +0.0193 from spin–orbit coupling in second variation with smearing, −0.0032 from removing the smearing and +0.0060 from the dipolar fields between the atoms (without a sample's shape). Half the change in each element's spin–orbit energy is Y +0.0050, V +0.0029, Fe +0.0111. That splits what two elements cause together equally between them, and would add up to the first part if second order were exact.", "Orbital moments are means over a site's atoms, projected on orthogonalised (Löwdin) atomic orbitals, in second variation, and positive where parallel to the atom's spin.", "The dipolar part is summed over the spin density of the run without spin–orbit coupling. It leaves out each atom's field on itself, taking an atom to be all the points that lie nearest to it. With touching spheres as the atoms, it would be +0.0056 meV per magnetic atom, in place of +0.0060.", "In its projected form, r²SCAN sees the spin density only along the direction that is being tested, so a tilt of the spins away from that direction has no exchange field. Symmetry lets the spins cant when they lie along some of these directions. The projected form leaves out the energy of that canting, which can exceed the whole anisotropy, and reverse its sign.", "The finest k-mesh has 2,880 points. The directions' energies are summed on it by tetrahedra, which have no smearing but converge more slowly with the k-mesh. The density, the spin and orbital moments and the elements' shares have a Gaussian smearing of 0.1 eV. The PAW data and the cutoff, of 561 eV, are the defaults of the DFT code."]}, "run_times": {"this_property": ["r²SCAN single point (13 atoms, 360 k-points, spin-polarised): 46 s on 4 vCPUs (Intel Xeon).", "NumPy and SciPy, dipolar sum over the spin density: 8 s on 4 vCPUs (Intel Xeon).", "r²SCAN single point with force-theorem magnetic anisotropy, continued from the converged state (13 atoms, 360 k-points, 2,880-point k-mesh for the non-self-consistent bands, spin-polarised): 7.5 min on 4 vCPUs (Intel Xeon).", "Together these used 33 vCPU-minutes."]}}